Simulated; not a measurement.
{"formula": "BaBe2(PO4)2", "space_group": "P-3m1", "property": "electric field gradients and quadrupole couplings", "method": {"name": "r²SCAN", "program": "dft", "known_error": "In our tests on 74 crystals, 83 quadrupole couplings of various elements lay typically 10% from the measured ones, and within 25% four times in five, though small ones can be far off."}, "notes": ["The gradients are for atoms at rest. Vzz is the tensor's principal value of largest size. A coupling is the size of eQVzz/h, for the isotope's tabulated quadrupole moment Q (Stone, IAEA, INDC(NDS)-0833, 2021). A site's number counts its element's sites in the structure's order.", "The remaining notes are on the crystal's structure and ground state.", "The gap in r²SCAN is typically 20 to 30% too narrow, by our tests."], "structure": {"cell": {"a": 5.061, "c": 7.429}, "sites": [["Ba", "1a", 0, 0, 0], ["Be", "2d", "1/3", "2/3", 0.2981], ["P", "2d", "1/3", "2/3", 0.7098], ["O", "2d", "1/3", "2/3", 0.5085], ["O", "6i", 0.496, 0.504, 0.7893]], "relaxed_in": "r²SCAN", "starting_structure": "a calculated one from the Materials Project"}, "values": {"sites": {"Ba": {"Vzz_1e21_V_per_m2": 8.4, "asymmetry": 0.0, "isotope": "137Ba", "quadrupole_coupling_size_MHz": 47.9, "highest_NQR_line_MHz": 24.0}, "Be": {"Vzz_1e21_V_per_m2": -0.008, "asymmetry": 0.0, "isotope": "9Be", "quadrupole_coupling_size_MHz": 0.01, "highest_NQR_line_MHz": 0.005}, "P": {"Vzz_1e21_V_per_m2": -0.59, "asymmetry": 0.0}, "O1": {"Vzz_1e21_V_per_m2": 10.4, "asymmetry": 0.0, "Vzz_axis": "along c (along its bonds to Be and P)", "isotope": "17O", "quadrupole_coupling_size_MHz": 6.42, "highest_NQR_line_MHz": 1.93}, "O2": {"Vzz_1e21_V_per_m2": 8.83, "asymmetry": 0.07, "Vzz_axis": "towards a neighbouring P", "isotope": "17O", "quadrupole_coupling_size_MHz": 5.47, "highest_NQR_line_MHz": 1.64}}}, "ground_state": {"method": "r²SCAN", "program": "dft", "energy_above_hull_meV_per_atom": 0, "magnetic_order": "none"}, "notes_on_the_results": {"notes": ["By Löwdin's projections, O1's p orbital along the axis of Vzz holds 1.54 electrons, and the two across it 1.79 each on average; O2's p orbital along the axis of Vzz holds 1.54 electrons, and the two across it 1.77 each on average. These counts move charge from anions to cations, so they compare only between sites with like neighbours, and to about 0.03 electron. In our tests such counts followed large changes of a gradient, but not always those of about 10%."]}, "run_times": {"this_property": ["r²SCAN single point with electric field gradients (13 atoms, 288 k-points): 7 s on 4 vCPUs (AMD EPYC).", "r²SCAN single point (13 atoms, 288 k-points): 8 s on 4 vCPUs (AMD EPYC).", "Together these used 60 vCPU-seconds."]}}